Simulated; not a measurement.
{"step": "CH2CCH2* + O* → CH2CCH* + OH*", "face": "Ir(111)", "about": "Part of a network of reactions for the thermal atomic layer deposition of Ir on itself. The slab was cut from the crystal at rev-vdW-DF2's lattice (a = 3.859 Å), and is 11.1 Å thick, with its lowest 67% of atoms held. In rev-vdW-DF2's tests of this slab with Cl, CO and an adatom, a finer k-mesh than the energies' moved an energy of adsorption by up to 0.02 eV (1.0%), a wider cell (where the site was the same) by 0.05 eV (2.3%), and more held layers by 0.06 eV (2.9%), where the percentages are of those energies' mean size.", "method": "Plane-wave PAW DFT in our DFT code. rev-vdW-DF2 made the structures and vibrations, from starts that learned potentials proposed, and r²SCAN+rVV10, optB88-vdW and RPBE are single points on those structures. optB88-vdW is close kin to rev-vdW-DF2, so their agreement shows little, and RPBE has no dispersion, so it binds large fragments too weakly. A star marks what is adsorbed. Each fragment is alone in its cell on a clean face, where a film that grows is crowded and rough. Energies are electronic, with no zero-point energy unless they say so. The slab is Ir96, with its lowest 64 atoms held, in a cell of 1.03 nm² by 27.5 Å, with a dipole correction. Its k-mesh is 2×2 shifted for structures and 3×3 shifted for energies, which are extrapolated from a Gaussian smearing of 0.2 eV. Each energy had a search for lower electronic states. rev-vdW-DF2's also tested for a magnet, and the other methods have spin only where it found one. Wavenumbers are with the slab held still, so by the reduced mass the stretch of a bond to one of its atoms is too low, by up to about half where that atom is much the lighter. Reactants and products are each at their lowest found, and apart, from runs that aren't among those timed here. Atoms count as bonded within 1.22 times the sum of their covalent radii plus 0.1 Å, and hollows of different stacking aren't told apart.", "search": "The learned potential PET-MAD began 18 scans and 40 guesses with the bonds half made, and refined the lowest, which it also tried at 24 other places. Another learned potential climbed from 32 copies of the lowest tops. DFT tried 3 of the lowest paths, and a lower one may exist. Moves between sites and conformers are taken to be faster than the step. One calculator jumped between all these structures, which is the likely cause of any warning on its trajectory's energy.", "known_errors": ["Against 15 barriers of small molecules on Ru, Rh, Ir and NiAl, derived from measurements (three are those of functionals that match molecular beams, one of them RPBE), the mean absolute error was 0.41 eV (46% of the mean size) in rev-vdW-DF2, 0.50 (55%) in r²SCAN+rVV10, 0.35 (39%) in optB88-vdW and 0.16 (18%) in RPBE. On average rev-vdW-DF2 put the 7 from the gas 0.56 eV (77%) too low, the 5 splittings on the surface 0.29 eV (31%) too low and the 3 recombinations 0.28 eV (22%) too high. In rev-vdW-DF2, 29 differences between them of over 0.2 eV (0.87 on average) were 58% off, and 86% had the right sign. So rev-vdW-DF2 missed our pass mark (0.2 eV and 25%, with differences under 50% off and 85% right in sign). RPBE met it. Trends between faces are barely tested. No measured case had a halogen, a precursor or a large ligand, or was on Mo or a silicide.", "A random 162 steps were searched again on PET-MAD alone, about three times as hard and from another seed. In rev-vdW-DF2 its top was over 0.1 eV lower (about 14% of a typical barrier) in 24, and that much higher in 11. Only 10 of the lower ones were converged saddles that lead to the products, and those were at most 0.5 eV lower.", "As a test of the program alone, VASP made r²SCAN+rVV10 single points on the same structures for 1099 steps of smaller fragments without spin. Its barriers differed from our DFT code's by a mean 0.004 eV (0.6% of their mean size), and by at most 0.03."], "outcome": "The top is a saddle that was converged on DFT's forces, with a negative curvature along its mode. DFT relaxations from its two sides gave the structures before and after it. Those could stop at 0.05 eV/Å, so either may be a shelf and no true minimum.", "top_above_the_reactants_eV": {"rev-vdW-DF2": 1.39, "r²SCAN+rVV10": 1.5, "optB88-vdW": 1.43, "RPBE": 1.43, "range": "0.11 eV, 8% of their mean size (0.11 eV without RPBE)"}, "reaction_energy_eV": {"rev-vdW-DF2": 0.09, "r²SCAN+rVV10": 0.09, "optB88-vdW": 0.15, "RPBE": 0.1, "range": "0.06 eV, 56% of their mean size (0.06 eV without RPBE)", "signs": "agree"}, "rates": {"about": "By transition-state theory, at kT/h over the highest in free energy of the top and the two sides, with no tunnelling, diffusion or count of equivalent paths. Where two fragments meet, a constant is per site, and is to be multiplied by both coverages. The adsorbate's atoms vibrate harmonically on a rigid slab, with imaginary modes and those under 50 cm⁻¹ raised to that, which understates the entropy of what is loosely bound.", "°C": [200, 300, 400], "forward": {"rev-vdW-DF2_zero_point_change_to_the_top_eV": -0.16, "rev-vdW-DF2_prefactor_over_the_top_at_300_°C_per_s": "6.6e+12", "log10_rate_constant_per_s": {"rev-vdW-DF2": [-0.4, 2.0, 3.6], "r²SCAN+rVV10": [-1.5, 1.1, 2.9], "optB88-vdW": [-0.8, 1.6, 3.3], "RPBE": [-0.8, 1.6, 3.3], "range": [1.1, 0.9, 0.7], "range_without_RPBE": [1.1, 0.9, 0.7]}}, "backward": {"rev-vdW-DF2_zero_point_change_to_the_top_eV": -0.14, "rev-vdW-DF2_prefactor_over_the_top_at_300_°C_per_s": "7.3e+12", "log10_rate_constant_per_s": {"rev-vdW-DF2": [0.6, 2.7, 4.3], "r²SCAN+rVV10": [-0.6, 1.8, 3.4], "optB88-vdW": [0.7, 2.8, 4.4], "RPBE": [0.1, 2.4, 4.0], "range": [1.3, 1.0, 1.0], "range_without_RPBE": [1.3, 1.0, 1.0]}}}, "in_rev-vdW-DF2": {"apart": {"CH2CCH2*": "C to 1 Ir (×2); C to 2 Ir", "O*": "O to 3 Ir", "CH2CCH*": "C to 2 Ir (×2); C to 1 Ir", "OH*": "O to 2 Ir"}, "along_the_path": {"before": {"eV_against_the_top_on_the_structures_mesh": -1.39, "parting_C1–H2_Å": 1.09, "forming_H2–O8_Å": 2.45, "bonded": "C to 1 Ir (×2); C to 2 Ir; O to 3 Ir"}, "top": {"eV_against_the_top_on_the_structures_mesh": 0.0, "parting_C1–H2_Å": 1.46, "forming_H2–O8_Å": 1.15, "bonded": "C to 1 Ir (×2); C to 3 Ir; O to 2 Ir"}, "after": {"eV_against_the_top_on_the_structures_mesh": -0.63, "parting_C1–H2_Å": 2.63, "forming_H2–O8_Å": 0.98, "bonded": "C to 2 Ir (×2); C to 1 Ir; O to 2 Ir"}}, "at_the_top": {"bonds_to_the_slab_Å": {"C1–Ir(s)": [2.04], "C4–Ir(s)": [2.08, 2.45, 2.46], "C5–Ir(s)": [2.16], "O8–Ir(s)": [2.08, 2.11]}, "own_bonds_Å": {"C1–H3": 1.1, "C1–C4": 1.41, "C4–C5": 1.46, "C5–H6": 1.1, "C5–H7": 1.1, "H2–O8": 1.15}, "bader_charge_e": -0.82, "bader_charges_e": {"C1": -0.28, "H2": 0.45, "H3": 0.06, "C4": -0.18, "C5": -0.1, "H6": 0.05, "H7": 0.04, "O8": -0.85}, "work_function_eV": {"clean": 5.75, "with_it": 5.29}, "d_band_centre_of_the_bonded_atoms_when_clean_eV": -2.13, "largest_move_of_a_slab_atom_Å": 0.15, "wavenumbers_cm-1": "1126i 132 212 258 274 377 420 460 488 538 600 733 792 951 962 988 1075 1129 1229 1359 1408 2962 2986 3038", "structure_Å": "C1 0.00 0.00 2.03; H2 -1.34 0.59 2.03; H3 -0.01 -0.78 2.81; C4 1.17 0.74 1.76; C5 2.48 0.25 2.18; H6 3.24 1.00 2.42; H7 2.49 -0.61 2.85; O8 -2.34 1.00 1.64; Ir(s) -0.17 -0.38 0.03; Ir(s) 1.17 2.06 0.15; Ir(s) 2.62 -0.34 0.10; Ir(s) -2.91 -0.31 0.08; Ir(s) -1.61 2.07 0.02"}}, "run_times": ["a search for a fragment's poses with the learned potential PET-MAD (103 atoms): 678 s on 16 vCPUs (AMD EPYC).", "a search for a step's saddles with the learned potential PET-MAD (104 atoms): 2,404 s on 16 vCPUs (AMD EPYC).", "rev-vdW-DF2 search for a saddle and its ends in our DFT code, with the learned potential PET-MAD choosing the steps (104 atoms): 1,919 s on 16 vCPUs (AMD EPYC).", "rev-vdW-DF2 relaxation of a slab in our DFT code (96 atoms): 58 s on 16 vCPUs (AMD EPYC).", "rev-vdW-DF2 single point on a slab in our DFT code, with a search for lower electronic states, 3 runs (96 to 104 atoms): 30 to 457 s each on 16 vCPUs (AMD EPYC).", "r²SCAN+rVV10 single point on a slab in our DFT code, with a search for lower electronic states, 2 runs (96 to 104 atoms): 206 to 440 s each on 16 vCPUs (AMD EPYC, Intel Xeon).", "optB88-vdW single point on a slab in our DFT code, with a search for lower electronic states, 2 runs (96 to 104 atoms): 52 to 132 s each on 16 vCPUs (AMD EPYC).", "RPBE single point on a slab in our DFT code, with a search for lower electronic states, 2 runs (96 to 104 atoms): 39 to 93 s each on 16 vCPUs (AMD EPYC).", "searches for saddles and their ends with a learned potential, and not DFT (104 atoms): 12 s on one shared H100.", "rev-vdW-DF2 force constants of an adsorbate by finite differences in our DFT code, 2 runs (104 atoms): 733 to 848 s each on 16 vCPUs (AMD EPYC)."]}